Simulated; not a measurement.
{"property": "XPS core-level shifts at a defect", "host": "β-Si₃N₄", "formula": "Si3N4", "space_group": "P6_3/m", "defect": "an interstitial H next to an interstitial H", "symbol": "H_i–H_i(0)", "charge": 0, "series": ["Core-level shifts of the host's atoms around an interstitial guest next to an interstitial H in β-Si₃N₄"], "method": "Every value is calculated by DFT, and not measured, in the plane-wave PAW program VASP 6.6.1. The cell has 168 sites, on a lattice from r²SCAN in our DFT code, with one mean-value k-point, a cutoff of 410 eV and the PAW files H, N and Si_GW. The start is the lowest state of this charge in an earlier search of many sites, shapes and spins, in r²SCAN and HSE06. Its relaxation is in the meta-GGA r²SCAN, as a closed shell. That state's bonds, charges and core levels are used to choose at most three atoms, within 5.5 Å of the defect. On that structure, r²SCAN, the screened hybrid HSE06 and the GGA PBEsol give each one's binding energy as the difference of two total energies (ΔSCF), without and with a whole core hole. Its electron leaves the cell, the valence electrons relax, and the atoms and the other core electrons are held. The hole has no spin, and there is no spin–orbit coupling. Such an energy holds a constant of the PAW file, so only its shift is given, from a reference in the same supercell. Our own code aligns each cell with the perfect one by its far atoms' core levels, and takes out the potential of a charged defect's images, as Kumagai and Oba's point charges (Phys. Rev. B 89, 195205) in the crystal's calculated static permittivity. Bader charges are from critic2, with the smooth valence density summed in the whole density's basins, so they can differ from all-electron ones. The warm-ups start from neutral atoms' density, which in a charged cell draws a harmless warning from VASP's mixer (BRMIX).", "definitions": "A positive shift is to a higher binding energy. It's that between two peaks of one sample, with one Fermi level, in the limit of few defects. A defect that moves the Fermi level also moves all the peaks together, which isn't counted. A charged defect's own potential is counted, with no screening by free carriers or by a nearby defect of the other sign. The initial-state part is from the Kohn–Sham core level in the ground state, and the screening part is the rest, which is negative where the electrons screen the hole better than at the reference. The final state is the one that an SCF with a closed shell reached, and there are no satellites, widths or intensities. Few atoms lie beside a dilute defect, so a shift doesn't show that its peak could be seen. A small v is a vacancy.", "lab_check": "This method missed its lab check, whose mark was a mean miss of 25%. On 36 shifts of a host's atom with one or two known bonds changed, r²SCAN's mean miss was 0.63 eV, or 56% of the measured shifts' mean size (59% in HSE06 and 52% in PBEsol). Of the 34 that were measured at 0.3 eV or more, it gave 33 the right sign and 1 almost no shift, but it gave the smaller shift of Si–H in silicon the wrong sign. All are lines of O, C, Si, Ge or As, so no metal's line was checked, and none was measured at a lone defect in a bulk crystal. They are of the same bond at a surface, at an interface or in a film, where its strain, screening and charge differ. Our shift was too large in 13 of the 14 where our defect was charged (mostly O–H), and too small in 15 of the 22 where it was neutral. On 6 shifts between two forms of a guest, mostly in heavily doped or implanted samples, r²SCAN's mean miss was 2.55 eV (89%), with every sign right. Most of that miss is from two shifts in SiO₂ between forms of opposite charge, which it made about 2.5 times too large.", "known_error": "In our tests in r²SCAN, a cell about twice as large moved 35 shifts at 16 charged defects by a mean 0.02 eV (1.5% of their mean size) and at most 0.08, and 12 shifts at 6 neutral ones by a mean 0.04 eV (6%) and at most 0.15, at a deep defect in silicon. A cutoff of 600 eV with harder PAW files for the light elements moved 20 shifts by a mean 0.01 eV (0.7%). Like atoms' core levels in the perfect cells differ by up to 0.04 eV, and mostly by under 0.01, so a shift of under 0.1 eV means little. Searching 61 defects again, with three times the random moves, found a lower state at 7 of their 183 stable charges (4%).", "notes": ["A list of an atom's neighbours stops at twelve or fourteen, and may skip mere contacts, so more atoms can lie within its range of lengths.", "H has no core level.", "In our tests on a few gas molecules, the frozen core of this PAW file for Si made Si 2p shifts about 10% larger than all-electron ΔSCF's in PySCF with bonds to F or Cl, and about 20% with bonds to O."], "lines": [{"line": "N 1s", "atom": "N3", "which": "of the N at and around the defect, the one with the largest initial-state shift, which is on or near a site of its own, 2.5 Å from the nearest part of the defect", "neighbours_in_r²SCAN": "3 Si at 1.73 to 1.74 Å", "Bader_charge_in_r²SCAN_e": -2.31, "against": "the line of N on the same kind of site in the perfect crystal", "shift_eV": {"r²SCAN": -0.08, "HSE06": -0.07, "PBEsol": -0.07}, "shift_from_the_mean_line_of_all_its_sites_eV": {"r²SCAN": 0.02, "HSE06": 0.03, "PBEsol": 0.03}, "agreement_between_methods": "The three methods agree that it's within 0.1 eV of zero. They span 0.01 eV.", "parts_in_r²SCAN_eV": {"initial_state": -0.08, "screening": 0.0}, "alignment_and_images_included_in_r²SCAN_eV": 0.02, "reference_sites_in_r²SCAN": [{"is_this_atom's": true, "share": 0.75, "neighbours": "3 Si at 1.73 to 1.74 Å", "Bader_charge_e": -2.31, "shift_from_the_mean_eV": 0.1}, {"share": 0.25, "neighbours": "3 Si at 1.73 Å", "Bader_charge_e": -2.31, "shift_from_the_mean_eV": -0.3}]}, {"line": "Si 2p", "atom": "Si17", "which": "of the Si at and around the defect, the one with the largest initial-state shift, which is on or near a site of its own, 3.7 Å from the nearest part of the defect", "neighbours_in_r²SCAN": "4 N at 1.73 to 1.74 Å", "Bader_charge_in_r²SCAN_e": 3.08, "against": "the line of Si in the perfect crystal", "shift_eV": {"r²SCAN": 0.02, "HSE06": 0.02, "PBEsol": 0.02}, "agreement_between_methods": "The three methods agree that it's within 0.1 eV of zero. They span 0.00 eV.", "parts_in_r²SCAN_eV": {"initial_state": 0.02, "screening": 0.0}, "alignment_and_images_included_in_r²SCAN_eV": 0.02, "reference_sites_in_r²SCAN": [{"neighbours": "4 N at 1.73 to 1.74 Å", "Bader_charge_e": 3.08}]}], "structure_in_r²SCAN": {"shape": "One H lies between the sites, with 1 H at 0.73 Å, 6 N at 2.50 to 2.63 Å and 5 Si at 2.71 to 2.91 Å. One H lies between the sites, with 1 H at 0.73 Å, 6 N at 2.51 to 2.62 Å and 5 Si at 2.72 to 2.90 Å. Those two atoms are 0.73 Å apart.", "largest_force_eV_per_Å": 0.01, "triplet_above_the_closed_shell_at_this_structure_and_k_point_eV": 5.36, "nearest_and_most_shifted_atoms": {"columns": "atom, x, y and z (Å from the defect's middle), Bader charge (e), and initial-state shift (eV; N 1s and Si 2p) from its own site in the perfect crystal, or for one of the defect's own atoms from its reference", "rows": ["H1 -0.001 -0.002 0.367 -0.01 –", "H2 0.001 0.002 -0.367 -0.02 –", "N3 1.060 -2.242 0.014 -2.31 -0.08", "N4 -2.472 0.203 0.014 -2.31 -0.08", "N5 1.412 2.039 0.014 -2.31 -0.08", "N6 -1.019 2.164 -1.432 -2.31 +0.06", "N7 2.384 -0.200 -1.432 -2.31 +0.06", "N8 -1.365 -1.964 -1.432 -2.31 +0.06", "N9 -1.365 -1.963 1.460 -2.31 +0.06", "N10 -1.018 2.163 1.460 -2.31 +0.06", "N11 2.383 -0.200 1.460 -2.31 +0.06", "Si12 -2.221 -1.518 0.014 +3.08 +0.01", "Si13 2.426 -1.164 0.014 +3.08 +0.01", "Si14 -0.204 2.683 0.014 +3.08 +0.01", "Si15 2.221 1.535 -1.435 +3.08 +0.01", "Si16 -2.439 1.156 -1.435 +3.08 +0.01", "Si17 -0.212 2.670 -2.888 +3.08 +0.02"]}, "primitive_cell_Å": ["0.0000 0.0000 -2.9061", "3.8027 -6.5865 0.0000", "-7.6055 0.0000 0.0000"], "supercell_matrix": [[0, 2, 1], [0, 1, -1], [-4, -1, 0]], "nearest_image_Å": 13.2}, "run_times": ["r²SCAN relaxation in VASP, with core levels and a triplet's single point (170 atoms): 530 s on 16 vCPUs (AMD EPYC).", "r²SCAN relaxation of the perfect cell in VASP, with core levels and Bader charges (168 atoms): 447 s on 16 vCPUs (AMD EPYC).", "r²SCAN single points without a core hole and with each, in VASP, from a semilocal warm-up, 3 runs (168 to 170 atoms): 382 to 740 s each on 16 vCPUs (AMD EPYC, Intel Xeon).", "HSE06 single point without a core hole, in VASP, from a semilocal warm-up, 2 runs (168 to 170 atoms): 550 to 684 s each on 16 vCPUs (Intel Xeon).", "HSE06 single point with a core hole, in VASP, from a semilocal warm-up, 5 runs (168 to 170 atoms): 734 to 931 s each on 16 vCPUs (AMD EPYC, Intel Xeon).", "PBEsol single points without a core hole and with each, in VASP, from a semilocal warm-up, 3 runs (168 to 170 atoms): 148 to 388 s each on 16 vCPUs (AMD EPYC, Intel Xeon).", "PBEsol single point without a core hole, in VASP, from a semilocal warm-up (168 atoms): 168 s on 16 vCPUs (AMD EPYC).", "r²SCAN single point in VASP, and its Bader charges in critic2, 2 runs (168 to 170 atoms): 265 to 316 s each on 16 vCPUs (AMD EPYC)."]}